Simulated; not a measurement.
{"formula": "Li2SrPbBr6", "space_group": "R3", "property": "refractive index and optical absorption", "method": {"name": "r²SCAN with spin–orbit coupling, by independent particles, with the shift that would give HSE06's gap without the coupling, and without excitons, local fields or phonons", "program": "dft", "known_error": "In our tests it missed 15 measured gaps of compounds of Tl, Pb or Bi by 0.4 eV on average, mostly too low, and eight refractive indices were 4% too high."}, "notes": ["Each transition is smeared by 0.1 eV, which limits how well an onset is placed.", "In our tests on five halides of Tl or Pb, HSE06's gap with the coupling was 0.4 to 1.0 eV narrower than the measured one.", "The remaining notes are on the crystal's structure and ground state.", "Without spin–orbit coupling, the gap in r²SCAN+rVV10 of a halide of Tl or Pb is typically about 10% too narrow.", "With spin–orbit coupling a gap in r²SCAN+rVV10 is usually too narrow, so it needn't be nearer the real one than the gap without."], "values": {"refractive_index_at_long_wavelengths": 1.96, "electronic_permittivity": 3.85, "refractive_index_at_589_nm": 2.04, "refractive_index_at_589_nm_by_polarisation": {"across c": 2.05, "along c": 2.0}, "birefringence_at_long_wavelengths": 0.044, "birefringence_at_589_nm": 0.053, "abbe_number": 17, "onset_of_direct_absorption_at_1_per_μm_eV": 3.9, "onset_above_band_gap_eV": 0.14, "onset_of_direct_absorption_at_10_per_μm_eV": 3.94, "direct_absorption_at_589_nm_per_μm": 0, "efficiency_of_an_ideal_solar_cell_0.5_μm_thick_by_direct_absorption_percent": 0.1}, "structure": {"cell": {"a": 7.269, "c": 18.911}, "sites": [["Li", "3a", 0, 0, 0], ["Li", "3a", 0, 0, 0.4958], ["Sr", "3a", 0, 0, 0.2034], ["Pb", "3a", 0, 0, 0.7004], ["Br", "9b", 0.0057, 0.3952, 0.2575], ["Br", "9b", 0.0046, 0.6103, 0.7566]], "relaxed_in": "r²SCAN+rVV10", "starting_structure": "a calculated one from the Alexandria database"}, "ground_state": {"method": "r²SCAN+rVV10", "program": "dft", "energy_above_hull_meV_per_atom": 39, "magnetic_order": "none"}, "notes_on_the_results": {"notes": ["Every transition is moved up by 0.49 eV, which without the coupling would make the least direct gap 4.52 eV, as in HSE06. The coupling narrows r²SCAN's least direct gap by 0.62 eV, to 3.41 eV, which the shift makes 3.90 eV. It narrows r²SCAN's band gap by 0.61 eV, and the same change turns the 4.37 eV in HSE06 into 3.76 eV.", "All polarisations reach 1 per μm together, at 3.90 eV.", "Up to 11 eV, the mean ε₂, smoothed by 0.1 eV, has peaks of 3.1 at 4.1 eV, 3.5 at 5.8 eV, 4.0 at 6.5 eV and 5.2 at 9.1 eV.", "Without the coupling, by the same functional and shift, absorption would reach 1 per μm at 4.52 eV, which is 0.15 eV above its band gap of 4.37 eV; the spread between polarisations would be 0.18 eV; the index at 589 nm would be 2.00; the Abbe number would be 22.3; a film's efficiency would be 0.0%."]}, "run_times": {"this_property": ["r²SCAN single point, 2 runs (10 atoms): 12 s (50 k-points) and 16 s (5×5×5 k-mesh) on 4 vCPUs (Intel Xeon).", "r²SCAN single point with band energies, 3 runs (10 atoms, 50 k-points): from 17 s (bands at 18 k-points) to 22 s (bands at 42 k-points) on 4 vCPUs (Intel Xeon), summing to 56 s.", "HSE06 single point with band energies (10 atoms, 25 k-points, bands at 4 k-points): 39 s on 16 vCPUs (Intel Xeon).", "r²SCAN+SOC single point with band energies (10 atoms, 50 k-points, with a search for the band edges over many further k-points): 12 s on 16 vCPUs (Intel Xeon).", "r²SCAN+SOC single point with independent-particle optics (10 atoms, 4×4×4 k-mesh, 12×12×12 k-mesh for the optics, 186 bands): 6.9 min on 16 vCPUs (Intel Xeon).", "r²SCAN single point with independent-particle optics (10 atoms, 4×4×4 k-mesh, 12×12×12 k-mesh for the optics, 93 bands): 89 s on 16 vCPUs (Intel Xeon).", "r²SCAN single point with independent-particle optics (10 atoms, 4×4×4 k-mesh, 93 bands, k·p interpolation between the k-points): 64 s on 4 vCPUs (Intel Xeon).", "Together these used 2.6 vCPU-hours."]}}